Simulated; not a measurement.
{"formula": "Rb2KYF6", "space_group": "Fm-3m", "property": "spin–orbit splittings at the band edges", "method": {"name": "r²SCAN with spin–orbit coupling", "program": "dft", "known_error": "In our tests on 11 semiconductors with no atom heavier than tellurium, r²SCAN's split-off energies were typically 5% under the measured ones (in Carrier and Wei, arXiv:cond-mat/0403409), while its gaps are usually too narrow, and its spin splittings have had only one test against measurement (Sakano et al., arXiv:1205.3005)."}, "notes": ["The bands, and so the gap, were made self-consistent with spin–orbit coupling, with no atom moved.", "The crystal has an inversion, which with time reversal keeps every level twofold, so no band's spins are split.", "The remaining notes are on the crystal's structure and ground state.", "The gap of a halide in r²SCAN is typically 25 to 35% too narrow, by our tests."], "caution": "The crystal's structure or ground state is in some doubt; see the notes after the results.", "values": {"r²SCAN_gap_without_the_coupling_eV": 7.02, "r²SCAN_gap_with_the_coupling_eV": 7.01, "valence_top_at": "Γ", "conduction_bottom_at": "Γ", "valence_spin_splitting_meV": 0, "valence_spin_splitting_coefficient_α_eV_Å": 0, "conduction_spin_splitting_meV": 0, "conduction_spin_splitting_coefficient_α_eV_Å": 0}, "structure": {"cell": {"a": 9.317}, "sites": [["Rb", "8c", 0.25, 0.25, 0.25], ["K", "4a", 0, 0, 0], ["Y", "4b", 0.5, 0.5, 0.5], ["F", "24e", 0.2685, 0, 0]], "relaxed_in": "r²SCAN", "starting_structure": "a calculated one from the Materials Cloud three-dimensional crystals database, as copied in the data set Massive Atomic Diversity"}, "ground_state": {"method": "r²SCAN", "program": "dft", "energy_above_hull_meV_per_atom": 37, "magnetic_order": "none"}, "notes_on_the_results": {"notes": ["Without the coupling, the valence edge at Γ is a threefold level. With it, the second pair of levels there lies under 1 meV lower than the first, and the third 25 meV lower. The closest fit to one threefold level has a split-off energy of 25 meV. That doesn't count as a value, since without the coupling another level lies only 46 meV beyond it, and may be among those pairs.", "Without the coupling, the conduction edge isn't a threefold level that lies clear of the other bands, so it gets no split-off energy.", "The remaining notes are on the crystal's structure and ground state.", "Another structure of this formula, one from the Materials Project in space group P2_1/c, lies 31 meV per atom below the crystal."]}, "run_times": {"this_property": ["r²SCAN+SOC single point with band energies (10 atoms, 4×4×4 k-mesh, with a search for the band edges over many further k-points): 5 s on 16 vCPUs (AMD EPYC)."]}}